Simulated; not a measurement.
{"material": "amorphous SiO₂/largely crystalline HfO₂ with an oxide layer of 75% Tb and 25% Ti", "family": "dipole layers between amorphous silica and largely crystalline hafnia", "design": {"dopant": "Ti", "codopant": "Tb", "share": 75}, "added_cations_1e14_per_cm2": {"Tb": 5.44, "Ti": 1.81}, "method": "Learned potentials made this structure. NEP89 quenched the two films, and PET-MAD relaxed them, and then, with every mass set to 25 u, melted the middle of the stack at 5000 K, held it at 3200 K for 4.5 ps, cooled it to 1400 K in 9 ps and then to 100 K, and relaxed it. r²SCAN in our DFT code at 500 eV (PAW, Γ point, dipole correction) then relaxed it for up to 12 steps, towards 0.12 eV/Å. Atoms tagged 0 stayed where the potentials put them, and those tagged 2 moved as one body. The undoped stacks' and crystalline oxides' values were calculated beforehand in our DFT code, with the same PAW files. A threshold shift is the vacuum step of a blank, which is the same stack with a layer of HfO₂, less this stack's. The learned potential is poor for open 4f shells, so it melted Y in place of Tb, and only the DFT relaxation tells the two apart. There Tb is trivalent, with its 4f electrons held in the core, so their levels are left out of the gap.", "check_against_measurements": "This method missed its check: for six elements, differences between mean shifts were 0.32 V off, where 0.25 was allowed and predicting no change gives 0.44. That supports a large change's direction, and not its size. The other quantities are unchecked. No measured shift was compared for Tb. Measured with Ti alone, in other stacks: about +0.25 V for 1 nm of its oxide (Maeng et al., Applied Physics Letters 96, 082905, 2010).", "limits": "There is no silicon channel, gate metal or fixed charge, and the layer was put at the interface by hand. The potentials have no explicit long-range electrostatics. PET-MAD's energies favour large dipoles more than r²SCAN's do, so it probably exaggerates differences between layers. The slab's free faces can set its gap. The melt's height is fixed by an assumed volume for each oxide, which the added thickness mostly repeats.", "note": "This is one small glass. Its step scatters from glass to glass by 0.6 to 1.2 V, depending on the layer, so only the mean of many is a prediction. A state's shares are as our DFT code divides it among the atoms, and another division would give other shares.", "caution": "Some of these results are doubtful; see the notes after them.", "zero_of_the_shifts": "The blank only adds HfO₂ to HfO₂, which should shift nothing, yet its vacuum step lies 0.26 ± 0.05 V from that of the stack with no layer, for an unknown cause. So the zero of these shifts is unsure by about that much, and those from the blank were mostly more negative than the measured ones. This layer's mean shift is negative from the blank and positive from the stack with no layer, so the calculation doesn't show which way it moves a threshold.", "threshold_shift_of_all_cells_V": {"mean": -0.257, "standard_error": 0.068, "cells": 128, "mean_from_the_stack_with_no_layer": 0.008}, "r2SCAN": {"vacuum_step_hafnia_less_silica_eV": -1.519, "slab_gap_eV": 3.526, "highest_filled_state_shares": {"O": 0.95, "Si": 0.01, "Hf": 0.02, "Ti": 0.0, "Tb": 0.02}, "lowest_empty_state_shares": {"O": 0.21, "Si": 0.0, "Hf": 0.06, "Ti": 0.72, "Tb": 0.0}, "threshold_shift_V": 0.229, "largest_force_left_eV_per_angstrom": 0.23, "dopants": {"Tb": {"effective_coordination_number": 5.21, "oxygen_bond_angstrom": 2.274, "share_of_its_oxygens_on_Si": 0.45, "share_of_its_oxygens_on_Hf": 0.55}, "Ti": {"effective_coordination_number": 4.14, "oxygen_bond_angstrom": 1.869, "share_of_its_oxygens_on_Si": 0.22, "share_of_its_oxygens_on_Hf": 0.67}}, "Si_O_Si_bridges": 41, "oxygens_on_one_Si": 14, "O_O_bonds": 0}, "structure_from_the_learned_potentials": {"cell_angstrom": [10.5, 10.5, 29.0], "elements": "O Si O Si O O O Si Si Si Si O O O O O O O Si O O O O O O O O Si Si O O O Si Si Si Si O O O O O Si O Si Si O O Si O O O Si Si Si O O Si O O O O O O O O O O Si Si O O Si O O O Hf Hf O O O O Hf Hf O O Hf O O O Hf Hf O Hf O O O O O O Hf Hf Hf O Hf Hf O O O O O O O O O Hf Hf Hf O O O O Hf Hf O O O Hf O O Hf O Hf Hf O Hf O O O O Hf O O O O O O Ti O Tb O Ti O Tb Tb O O O Tb O Tb O Tb O O O", "tags": "000111001000100001110011001000101100001100001110000111111100111110111110122111221122221221111121112222111211111111122221222222111121212122122222111111111111111111111", "positions_angstrom": [[5.39, 8.342, 5.64], [2.246, 3.444, 5.724], [2.34, 6.485, 7.708], [3.539, 8.926, 10.74], [9.15, 5.25, 10.451], [5.77, 5.268, 13.216], [1.194, 2.421, 5.007], [0.856, 8.887, 6.223], [7.865, 4.466, 9.878], [4.861, 2.137, 6.339], [2.404, 6.354, 6.079], [0.125, 1.775, 7.332], [9.452, 9.542, 10.372], [1.341, 10.381, 5.785], [5.27, 7.155, 7.956], [6.27, 3.005, 6.351], [5.158, 4.375, 8.199], [3.258, 3.761, 9.856], [1.799, 1.041, 10.926], [7.556, 7.1, 12.747], [3.773, 2.955, 5.432], [7.704, 4.504, 8.234], [8.701, 10.103, 12.987], [3.439, 4.486, 12.51], [3.962, 6.274, 5.71], [1.108, 8.76, 7.82], [2.517, 8.001, 9.885], [6.443, 4.4, 7.203], [5.823, 9.786, 6.254], [7.312, 9.922, 5.665], [7.265, 0.418, 10.048], [1.628, 7.661, 5.484], [7.128, 5.601, 12.388], [6.836, 1.854, 10.69], [0.986, 2.712, 8.312], [5.941, 8.342, 8.811], [6.418, 5.698, 6.211], [5.719, 9.681, 7.883], [2.335, 2.294, 11.84], [10.141, 8.299, 15.546], [4.353, 1.982, 7.89], [0.433, 1.247, 5.828], [5.031, 0.62, 5.78], [8.786, 10.09, 6.218], [9.894, 9.787, 11.924], [5.025, 8.649, 10.117], [3.566, 8.448, 12.253], [1.553, 7.498, 8.722], [9.752, 8.802, 5.955], [9.444, 0.815, 5.366], [1.853, 4.984, 5.389], [2.568, 3.837, 11.34], [0.168, 5.142, 9.994], [10.089, 9.218, 16.869], [2.986, 10.464, 10.676], [3.151, 8.93, 19.321], [8.329, 3.851, 14.394], [5.443, 2.432, 10.108], [0.121, 3.906, 8.959], [8.699, 10.322, 7.833], [7.505, 8.365, 9.172], [6.743, 5.218, 10.809], [8.26, 4.529, 12.933], [0.401, 6.606, 9.365], [1.445, 1.697, 9.487], [2.088, 3.343, 7.323], [1.236, 4.756, 11.149], [8.251, 9.833, 9.334], [4.506, 3.143, 9.025], [7.996, 2.893, 10.238], [6.575, 1.887, 12.269], [5.295, 6.881, 6.354], [3.39, 7.11, 16.971], [7.774, 0.484, 23.989], [7.446, 9.234, 22.176], [4.82, 5.411, 19.853], [7.588, 0.186, 17.651], [2.727, 2.134, 15.441], [10.214, 0.488, 23.938], [4.917, 9.24, 21.98], [0.49, 6.152, 18.085], [5.104, 6.443, 16.259], [1.083, 3.984, 22.465], [2.523, 3.982, 23.991], [4.964, 7.488, 23.938], [8.919, 5.734, 23.565], [9.01, 0.509, 19.32], [7.774, 3.984, 23.993], [2.196, 2.234, 22.177], [10.413, 2.118, 19.473], [7.326, 7.276, 18.528], [5.089, 1.05, 14.362], [9.781, 4.733, 17.111], [6.228, 0.433, 20.416], [2.524, 0.483, 23.991], [9.534, 2.866, 17.798], [3.828, 0.826, 19.731], [0.943, 0.342, 20.243], [7.446, 2.235, 22.178], [3.668, 5.733, 23.566], [3.669, 9.232, 23.565], [6.333, 3.985, 22.466], [2.06, 7.04, 14.296], [10.031, 5.956, 19.928], [9.966, 9.257, 19.855], [2.196, 9.234, 22.176], [0.82, 9.158, 18.003], [5.89, 7.453, 20.264], [5.718, 5.987, 18.204], [0.328, 4.012, 20.146], [1.483, 1.796, 18.16], [6.206, 3.955, 20.389], [6.391, 1.686, 18.04], [6.361, 9.199, 18.366], [5.406, 2.222, 19.677], [1.082, 0.484, 22.465], [8.92, 2.234, 23.566], [10.214, 3.989, 23.935], [10.168, 2.241, 21.981], [0.812, 7.583, 20.287], [7.774, 7.484, 23.99], [1.083, 7.484, 22.463], [8.919, 9.234, 23.565], [2.523, 7.482, 23.989], [10.167, 9.243, 21.979], [10.167, 5.742, 21.98], [5.036, 9.372, 19.901], [0.967, 4.02, 16.334], [8.73, 7.627, 20.12], [2.154, 7.357, 18.458], [2.196, 5.732, 22.176], [3.524, 0.359, 15.271], [6.333, 7.484, 22.465], [4.366, 4.693, 15.612], [6.332, 0.483, 22.464], [8.535, 5.539, 18.623], [7.446, 5.733, 22.179], [10.214, 7.489, 23.936], [7.259, 10.132, 15.764], [3.668, 2.233, 23.567], [4.918, 2.239, 21.982], [4.964, 3.988, 23.938], [4.964, 0.485, 23.937], [4.917, 5.742, 21.981], [8.879, 8.755, 17.892], [9.726, 0.267, 16.596], [1.038, 8.409, 14.163], [0.528, 0.475, 11.756], [2.976, 3.703, 17.007], [8.778, 4.984, 15.467], [2.47, 0.231, 18.736], [9.325, 2.536, 14.468], [4.947, 3.278, 13.778], [3.925, 6.62, 13.195], [7.114, 7.116, 16.507], [0.21, 8.508, 12.548], [3.436, 0.047, 17.203], [7.485, 8.138, 14.603], [5.25, 7.66, 14.703], [7.435, 1.069, 14.071], [4.126, 3.622, 18.902], [0.445, 1.927, 15.804], [6.911, 3.16, 14.785], [2.994, 6.001, 19.552], [1.801, 10.034, 14.662]]}, "structure_after_r2SCAN": {"cell_angstrom": [10.5, 10.5, 29.0], "elements": "O Si O Si O O O Si Si Si Si O O O O O O O Si O O O O O O O O Si Si O O O Si Si Si Si O O O O O Si O Si Si O O Si O O O Si Si Si O O Si O O O O O O O O O O Si Si O O Si O O O Hf Hf O O O O Hf Hf O O Hf O O O Hf Hf O Hf O O O O O O Hf Hf Hf O Hf Hf O O O O O O O O O Hf Hf Hf O O O O Hf Hf O O O Hf O O Hf O Hf Hf O Hf O O O O Hf O O O O O O Ti O Tb O Ti O Tb Tb O O O Tb O Tb O Tb O O O", "tags": "000111001000100001110011001000101100001100001110000111111100111110111110122111221122221221111121112222111211111111122221222222111121212122122222111111111111111111111", "positions_angstrom": [[5.39, 8.342, 5.64], [2.246, 3.444, 5.724], [2.34, 6.485, 7.708], [3.556, 8.956, 10.721], [9.2, 5.192, 10.454], [6.185, 5.013, 13.44], [1.194, 2.421, 5.007], [0.856, 8.887, 6.223], [7.98, 4.328, 9.835], [4.861, 2.137, 6.339], [2.404, 6.354, 6.079], [0.125, 1.775, 7.332], [9.646, 9.358, 10.164], [1.341, 10.381, 5.785], [5.27, 7.155, 7.956], [6.27, 3.005, 6.351], [5.158, 4.375, 8.199], [3.349, 3.643, 9.875], [1.889, 1.031, 10.878], [7.816, 6.802, 12.489], [3.773, 2.955, 5.432], [7.704, 4.504, 8.234], [9.015, 9.638, 12.789], [3.774, 4.371, 12.411], [3.962, 6.274, 5.71], [1.108, 8.76, 7.82], [2.54, 8.048, 9.858], [6.443, 4.4, 7.203], [5.823, 9.786, 6.254], [7.312, 9.922, 5.665], [7.397, 0.269, 10.101], [1.628, 7.661, 5.484], [7.435, 5.267, 12.389], [7.022, 1.774, 10.592], [0.986, 2.712, 8.312], [5.941, 8.342, 8.811], [6.418, 5.698, 6.211], [5.719, 9.681, 7.883], [2.337, 2.264, 11.864], [10.799, 7.939, 15.039], [4.353, 1.982, 7.89], [0.433, 1.247, 5.828], [5.031, 0.62, 5.78], [8.786, 10.09, 6.218], [10.183, 9.468, 11.693], [5.06, 8.567, 10.181], [3.491, 8.512, 12.275], [1.553, 7.498, 8.722], [9.752, 8.802, 5.955], [9.444, 0.815, 5.366], [1.853, 4.984, 5.389], [2.706, 3.796, 11.368], [0.24, 5.114, 10.029], [10.82, 8.706, 16.457], [3.143, 10.526, 10.611], [3.922, 8.292, 18.902], [8.781, 3.417, 14.214], [5.625, 2.349, 10.006], [0.121, 3.906, 8.959], [8.699, 10.322, 7.833], [7.512, 8.303, 9.136], [6.827, 4.858, 10.886], [8.614, 4.222, 12.816], [0.446, 6.585, 9.407], [1.47, 1.693, 9.474], [2.088, 3.343, 7.323], [1.371, 4.73, 11.142], [8.338, 9.722, 9.294], [4.602, 3.096, 9.028], [8.206, 2.737, 10.035], [6.857, 1.881, 12.164], [5.295, 6.881, 6.354], [4.128, 6.508, 16.534], [8.562, -0.151, 23.583], [8.234, 8.599, 21.77], [5.607, 4.797, 19.42], [8.366, -0.336, 17.378], [3.478, 1.62, 15.108], [11.003, -0.146, 23.532], [5.706, 8.606, 21.574], [1.285, 5.434, 17.695], [5.834, 5.844, 15.752], [1.872, 3.349, 22.059], [3.311, 3.348, 23.585], [5.753, 6.854, 23.532], [9.708, 5.099, 23.159], [9.791, -0.124, 19.032], [8.562, 3.349, 23.587], [2.985, 1.599, 21.771], [11.194, 1.498, 19.124], [8.059, 6.685, 18.098], [5.627, 0.527, 13.983], [10.472, 4.058, 16.787], [7.01, -0.193, 20.018], [3.312, -0.152, 23.585], [10.216, 2.248, 17.558], [4.627, 0.175, 19.307], [1.746, -0.306, 19.854], [8.234, 1.601, 21.772], [4.457, 5.099, 23.16], [4.458, 8.598, 23.158], [7.122, 3.351, 22.06], [2.627, 6.739, 13.946], [10.801, 5.348, 19.529], [10.748, 8.621, 19.448], [2.984, 8.599, 21.77], [1.574, 8.544, 17.558], [6.675, 6.822, 19.851], [6.44, 5.413, 17.74], [1.143, 3.393, 19.784], [2.273, 1.226, 17.833], [7.011, 3.356, 19.991], [7.201, 1.183, 17.703], [7.135, 8.621, 17.996], [6.181, 1.625, 19.322], [1.871, -0.151, 22.059], [9.708, 1.6, 23.16], [11.003, 3.355, 23.529], [10.957, 1.606, 21.575], [1.596, 6.945, 19.873], [8.563, 6.849, 23.584], [1.872, 6.85, 22.057], [9.708, 8.599, 23.159], [3.312, 6.848, 23.583], [10.956, 8.608, 21.573], [10.956, 5.108, 21.573], [5.799, 8.755, 19.498], [1.549, 3.338, 15.845], [9.507, 7.03, 19.709], [2.924, 6.738, 18.014], [2.984, 5.098, 21.77], [4.114, -0.228, 14.886], [7.122, 6.849, 22.059], [4.91, 4.05, 15.531], [7.121, -0.151, 22.058], [9.271, 4.967, 18.255], [8.235, 5.098, 21.773], [11.003, 6.854, 23.53], [7.904, 9.766, 15.494], [4.457, 1.598, 23.161], [5.707, 1.605, 21.576], [5.752, 3.353, 23.532], [5.753, -0.149, 23.531], [5.706, 5.108, 21.575], [9.633, 8.162, 17.464], [10.439, -0.225, 16.315], [1.699, 8.157, 13.612], [0.688, 0.28, 11.658], [3.487, 3.14, 16.865], [9.354, 4.483, 15.273], [3.223, -0.391, 18.359], [9.763, 2.094, 14.13], [5.272, 2.868, 13.718], [4.483, 6.552, 12.855], [7.78, 6.617, 16.067], [0.592, 8.194, 12.144], [4.118, -0.578, 16.786], [8.168, 7.859, 14.327], [5.717, 7.434, 14.45], [7.824, 0.714, 13.82], [4.863, 2.983, 18.633], [1.097, 1.304, 15.166], [7.362, 2.769, 14.652], [3.773, 5.344, 19.061], [2.182, 9.824, 14.39]]}, "notes_on_the_results": {"known_limit": "Where our DFT code holds a lanthanide's 4f shell in the core, it uses pslibrary's PAW files with an added f projector. That projector was set by agreement with VASP, so a repeat in VASP isn't wholly independent. "}, "run_times": ["melt and quench of 2 cells with the learned potential PET-MAD, 64 runs (165 atoms): 2,053 to 5,616 s each on 4 vCPUs (AMD EPYC, Intel Xeon).", "r²SCAN relaxation in our DFT code, 128 runs (165 atoms): 130 to 933 s each on 16 vCPUs (AMD EPYC, Intel Xeon).", "HSE06 single point in our DFT code, 4 runs (165 atoms): 661 to 766 s each on 16 vCPUs (AMD EPYC)."]}